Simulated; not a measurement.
{"material": "amorphous Si₀.₇Mg₀.₃O₁.₇ on 4H-SiC", "family": "amorphous insulators on GaN and silicon carbide", "design": {"channel": "4H-SiC", "host": "Si", "guest": "Mg", "share": 0.3, "nitrogen": 0}, "what": "one periodic stack of amorphous Si₀.₇Mg₀.₃O₁.₇ and 4H-SiC(0001), with two interfaces", "formula": "Mg12C120H24O80Si148", "method": "Quenched from the melt with the learned potential PET-MAD, and partly relaxed in r²SCAN with the channel's inner planes held. The barriers use this stack's line-up, HSE06 edges for the channel, and dielectric-dependent PBE0 edges for the vibrating glass. The channel is two mirrored halves, whose backs are capped with hydrogen and face each other across a gap.", "check_against_measurements": {"summary": "Barriers for holes were compared with 18 photoemission values from three groups, mostly of simple oxides on GaN. A change of insulator within one group's values was 0.63 eV off, against 1.03 eV for predicting no change, but among the metal oxides alone it was hardly better than predicting no change. Barriers for electrons failed the same check (1.6 eV off, no better than no change), and oxynitrides, the interface's own dipole and the other properties are unchecked.", "properties": {"barrier for holes": {"bar": "missed, with an error in a change of 0.63 eV, where 0.5 was allowed and predicting no change gives 1.03", "least_change_taken_as_resolved": "0.65 eV"}}, "failed": {"barrier for electrons": "an error in a change of 1.63 eV, against a bar of 0.50 and 1.60 for predicting no change"}}, "known_limit": "Against 12 measured cases on GaN and SiC, ten of this method's conduction edges were within about 0.8 eV, as often high as low. MgO's was about 3 eV too low, and that of an oxide of Al and Ti 1.5 eV too high. So a change in the barrier for electrons between insulators was no better than predicting none.", "caveats": ["By our own rule, a cell is partly crystallised if its cations' strongest Bragg peak is over half a perfect crystal's. Glassy ones have 0.15 to 0.4 of it, and some lie between.", "The hybrid's gaps of these glasses can miss those of real films by about 2 eV either way. Silica's is 9.9 eV against a measured 8.9 (Afanas'ev and Stesmans, 2000), and MgO's barriers on GaN are 2.3 eV for holes and 0.1 for electrons, against a measured 1.2 and 2.8 (Supardan and colleagues, 2019)."], "against_photoemission": "This very pair wasn't compared. In the check's SiO₂ on 4H-SiC, the insulator's conduction edge over the channel's valence edge is 0.13 eV above one group's measured value, and the barrier for holes is 0.88 eV above one group's measured value. This design may miss by another amount.", "quench_ps": 13.8, "partly_crystallised": false, "strongest_bragg_peak_of_the_cations": 0.192, "barriers_ev": {"electrons": 2.087, "holes": 3.219}, "r2scan_gap_at_one_k_point_ev": 2.573, "largest_force_left_ev_angstrom": 0.038, "structure_from_learned_potential": {"lattice_angstrom": [[9.228, 5.328, 0.0], [-9.228, 5.328, 0.0], [0.0, 0.0, 45.512]], "sites_fractional": [["Si", 0.9966, 0.4976, 0.6013], ["Si", 0.1617, 0.8296, 0.6026], ["Si", 0.9953, 0.9973, 0.6037], ["Si", 0.1631, 0.3329, 0.6018], ["Si", 0.3296, 0.6628, 0.6007], ["Si", 0.3265, 0.1679, 0.6029], ["Si", 0.4973, 0.4981, 0.6029], ["Si", 0.6642, 0.832, 0.6018], ["Si", 0.4994, 0.9993, 0.6039], ["Si", 0.6596, 0.3307, 0.6018], ["Si", 0.8298, 0.6647, 0.6018], ["Si", 0.8265, 0.1606, 0.6032], ["C", 0.1635, 0.6651, 0.5879], ["C", 0.3312, 0.9995, 0.5906], ["C", 0.1613, 0.1656, 0.5888], ["C", 0.3304, 0.4976, 0.5876], ["C", 0.4957, 0.8321, 0.5889], ["C", 0.4949, 0.3309, 0.5883], ["C", 0.6643, 0.6652, 0.5881], ["C", 0.8303, 0.9988, 0.5883], ["C", 0.6631, 0.1647, 0.5889], ["C", 0.8296, 0.497, 0.5888], ["C", 0.9978, 0.8317, 0.5886], ["C", 0.9936, 0.3288, 0.5888], ["Si", 0.1661, 0.6666, 0.5466], ["Si", 0.3332, 0.0001, 0.5477], ["Si", 0.1657, 0.1666, 0.5472], ["Si", 0.333, 0.4994, 0.5466], ["Si", 0.4992, 0.8333, 0.547], ["Si", 0.4988, 0.3328, 0.547], ["Si", 0.6664, 0.6666, 0.5469], ["Si", 0.8332, 0.0001, 0.5471], ["Si", 0.6661, 0.166, 0.5471], ["Si", 0.8326, 0.4994, 0.5469], ["Si", 0.9995, 0.8332, 0.5471], ["Si", 0.9985, 0.3319, 0.547], ["C", 0.1667, 0.5, 0.5331], ["C", 0.3333, 0.8333, 0.5331], ["C", 0.1667, 1.0, 0.5331], ["C", 0.3333, 0.3333, 0.5331], ["C", 0.5, 0.6667, 0.5331], ["C", 0.5, 0.1667, 0.5331], ["C", 0.6667, 0.5, 0.5331], ["C", 0.8333, 0.8333, 0.5331], ["C", 0.6667, 1.0, 0.5331], ["C", 0.8333, 0.3333, 0.5331], ["C", 0.0, 0.6667, 0.5331], ["C", 0.0, 0.1667, 0.5331], ["Si", 0.1667, 0.5, 0.4915], ["Si", 0.3333, 0.8333, 0.4915], ["Si", 0.1667, 1.0, 0.4915], ["Si", 0.3333, 0.3333, 0.4915], ["Si", 0.5, 0.6667, 0.4915], ["Si", 0.5, 0.1667, 0.4915], ["Si", 0.6667, 0.5, 0.4915], ["Si", 0.8333, 0.8333, 0.4915], ["Si", 0.6667, 1.0, 0.4915], ["Si", 0.8333, 0.3333, 0.4915], ["Si", 0.0, 0.6667, 0.4915], ["Si", 0.0, 0.1667, 0.4915], ["C", 0.1667, 0.6667, 0.4776], ["C", 0.3333, 0.0, 0.4776], ["C", 0.1667, 0.1667, 0.4776], ["C", 0.3333, 0.5, 0.4776], ["C", 0.5, 0.8333, 0.4776], ["C", 0.5, 0.3333, 0.4776], ["C", 0.6667, 0.6667, 0.4776], ["C", 0.8333, 0.0, 0.4776], ["C", 0.6667, 0.1667, 0.4776], ["C", 0.8333, 0.5, 0.4776], ["C", 0.0, 0.8333, 0.4776], ["C", 0.0, 0.3333, 0.4776], ["Si", 0.1667, 0.6667, 0.4362], ["Si", 0.3333, 0.0, 0.4362], ["Si", 0.1667, 0.1667, 0.4362], ["Si", 0.3333, 0.5, 0.4362], ["Si", 0.5, 0.8333, 0.4362], ["Si", 0.5, 0.3333, 0.4362], ["Si", 0.6667, 0.6667, 0.4362], ["Si", 0.8333, 0.0, 0.4362], ["Si", 0.6667, 0.1667, 0.4362], ["Si", 0.8333, 0.5, 0.4362], ["Si", 0.0, 0.8333, 0.4362], ["Si", 0.0, 0.3333, 0.4362], ["C", 1.0, 0.5, 0.4225], ["C", 0.1667, 0.8333, 0.4225], ["C", 0.0, 0.0, 0.4225], ["C", 0.1667, 0.3333, 0.4225], ["C", 0.3333, 0.6667, 0.4225], ["C", 0.3333, 0.1667, 0.4225], ["C", 0.5, 0.5, 0.4225], ["C", 0.6667, 0.8333, 0.4225], ["C", 0.5, 1.0, 0.4225], ["C", 0.6667, 0.3333, 0.4225], ["C", 0.8333, 0.6667, 0.4225], ["C", 0.8333, 0.1667, 0.4225], ["Si", 1.0, 0.5, 0.3808], ["Si", 0.1667, 0.8333, 0.3808], ["Si", 0.0, 0.0, 0.3808], ["Si", 0.1667, 0.3333, 0.3808], ["Si", 0.3333, 0.6667, 0.3808], ["Si", 0.3333, 0.1667, 0.3808], ["Si", 0.5, 0.5, 0.3808], ["Si", 0.6667, 0.8333, 0.3808], ["Si", 0.5, 1.0, 0.3808], ["Si", 0.6667, 0.3333, 0.3808], ["Si", 0.8333, 0.6667, 0.3808], ["Si", 0.8333, 0.1667, 0.3808], ["C", 0.1667, 0.6667, 0.367], ["C", 0.3333, 0.0, 0.367], ["C", 0.1667, 0.1667, 0.367], ["C", 0.3333, 0.5, 0.367], ["C", 0.5, 0.8333, 0.367], ["C", 0.5, 0.3333, 0.367], ["C", 0.6667, 0.6667, 0.367], ["C", 0.8333, 0.0, 0.367], ["C", 0.6667, 0.1667, 0.367], ["C", 0.8333, 0.5, 0.367], ["C", 0.0, 0.8333, 0.367], ["C", 0.0, 0.3333, 0.367], ["H", 0.1667, 0.6667, 0.3435], ["H", 0.3333, 0.0, 0.3435], ["H", 0.1667, 0.1667, 0.3435], ["H", 0.3333, 0.5, 0.3435], ["H", 0.5, 0.8333, 0.3435], ["H", 0.5, 0.3333, 0.3435], ["H", 0.6667, 0.6667, 0.3435], ["H", 0.8333, 0.0, 0.3435], ["H", 0.6667, 0.1667, 0.3435], ["H", 0.8333, 0.5, 0.3435], ["H", 0.0, 0.8333, 0.3435], ["H", 0.0, 0.3333, 0.3435], ["Si", 0.0006, 0.5043, 0.0006], ["Si", 0.172, 0.8479, 0.9997], ["Si", 1.0, 0.0047, 0.0008], ["Si", 0.1693, 0.333, 0.9995], ["Si", 0.3353, 0.6698, 0.0007], ["Si", 0.3448, 0.1737, 0.003], ["Si", 0.5092, 0.5088, 0.9959], ["Si", 0.6631, 0.8353, 0.9998], ["Si", 0.5021, 0.001, 0.0024], ["Si", 0.6704, 0.3378, 0.0007], ["Si", 0.8388, 0.6735, 0.9972], ["Si", 0.8347, 0.1712, 0.0017], ["C", 0.1675, 0.6738, 0.0119], ["C", 0.3374, 0.0035, 0.0155], ["C", 0.1707, 0.1686, 0.014], ["C", 0.336, 0.5014, 0.0119], ["C", 0.5003, 0.8341, 0.0156], ["C", 0.5071, 0.3431, 0.0137], ["C", 0.6722, 0.6733, 0.0124], ["C", 0.8319, 0.0024, 0.0134], ["C", 0.6677, 0.1696, 0.0148], ["C", 0.8359, 0.5061, 0.0138], ["C", 0.0024, 0.8386, 0.0131], ["C", 0.0043, 0.338, 0.014], ["Si", 0.1665, 0.6681, 0.0549], ["Si", 0.3336, 0.9999, 0.0563], ["Si", 0.1672, 0.167, 0.0556], ["Si", 0.3343, 0.5001, 0.0544], ["Si", 0.5003, 0.833, 0.0562], ["Si", 0.5019, 0.3362, 0.0553], ["Si", 0.6676, 0.6675, 0.0543], ["Si", 0.8325, 0.9998, 0.0554], ["Si", 0.6667, 0.1672, 0.0559], ["Si", 0.8334, 0.5014, 0.0552], ["Si", 1.0, 0.8338, 0.055], ["Si", 0.001, 0.3344, 0.0555], ["C", 0.1667, 0.5, 0.069], ["C", 0.3333, 0.8333, 0.069], ["C", 0.1667, 1.0, 0.069], ["C", 0.3333, 0.3333, 0.069], ["C", 0.5, 0.6667, 0.069], ["C", 0.5, 0.1667, 0.069], ["C", 0.6667, 0.5, 0.069], ["C", 0.8333, 0.8333, 0.069], ["C", 0.6667, 1.0, 0.069], ["C", 0.8333, 0.3333, 0.069], ["C", 0.0, 0.6667, 0.069], ["C", 0.0, 0.1667, 0.069], ["Si", 0.1667, 0.5, 0.1106], ["Si", 0.3333, 0.8333, 0.1106], ["Si", 0.1667, 1.0, 0.1106], ["Si", 0.3333, 0.3333, 0.1106], ["Si", 0.5, 0.6667, 0.1106], ["Si", 0.5, 0.1667, 0.1106], ["Si", 0.6667, 0.5, 0.1106], ["Si", 0.8333, 0.8333, 0.1106], ["Si", 0.6667, 1.0, 0.1106], ["Si", 0.8333, 0.3333, 0.1106], ["Si", 0.0, 0.6667, 0.1106], ["Si", 0.0, 0.1667, 0.1106], ["C", 0.1667, 0.6667, 0.1245], ["C", 0.3333, 0.0, 0.1245], ["C", 0.1667, 0.1667, 0.1245], ["C", 0.3333, 0.5, 0.1245], ["C", 0.5, 0.8333, 0.1245], ["C", 0.5, 0.3333, 0.1245], ["C", 0.6667, 0.6667, 0.1245], ["C", 0.8333, 0.0, 0.1245], ["C", 0.6667, 0.1667, 0.1245], ["C", 0.8333, 0.5, 0.1245], ["C", 0.0, 0.8333, 0.1245], ["C", 0.0, 0.3333, 0.1245], ["Si", 0.1667, 0.6667, 0.166], ["Si", 0.3333, 0.0, 0.166], ["Si", 0.1667, 0.1667, 0.166], ["Si", 0.3333, 0.5, 0.166], ["Si", 0.5, 0.8333, 0.166], ["Si", 0.5, 0.3333, 0.166], ["Si", 0.6667, 0.6667, 0.166], ["Si", 0.8333, 0.0, 0.166], ["Si", 0.6667, 0.1667, 0.166], ["Si", 0.8333, 0.5, 0.166], ["Si", 0.0, 0.8333, 0.166], ["Si", 0.0, 0.3333, 0.166], ["C", 1.0, 0.5, 0.1797], ["C", 0.1667, 0.8333, 0.1797], ["C", 0.0, 0.0, 0.1797], ["C", 0.1667, 0.3333, 0.1797], ["C", 0.3333, 0.6667, 0.1797], ["C", 0.3333, 0.1667, 0.1797], ["C", 0.5, 0.5, 0.1797], ["C", 0.6667, 0.8333, 0.1797], ["C", 0.5, 1.0, 0.1797], ["C", 0.6667, 0.3333, 0.1797], ["C", 0.8333, 0.6667, 0.1797], ["C", 0.8333, 0.1667, 0.1797], ["Si", 1.0, 0.5, 0.2213], ["Si", 0.1667, 0.8333, 0.2213], ["Si", 0.0, 0.0, 0.2213], ["Si", 0.1667, 0.3333, 0.2213], ["Si", 0.3333, 0.6667, 0.2213], ["Si", 0.3333, 0.1667, 0.2213], ["Si", 0.5, 0.5, 0.2213], ["Si", 0.6667, 0.8333, 0.2213], ["Si", 0.5, 1.0, 0.2213], ["Si", 0.6667, 0.3333, 0.2213], ["Si", 0.8333, 0.6667, 0.2213], ["Si", 0.8333, 0.1667, 0.2213], ["C", 0.1667, 0.6667, 0.2352], ["C", 0.3333, 0.0, 0.2352], ["C", 0.1667, 0.1667, 0.2352], ["C", 0.3333, 0.5, 0.2352], ["C", 0.5, 0.8333, 0.2352], ["C", 0.5, 0.3333, 0.2352], ["C", 0.6667, 0.6667, 0.2352], ["C", 0.8333, 0.0, 0.2352], ["C", 0.6667, 0.1667, 0.2352], ["C", 0.8333, 0.5, 0.2352], ["C", 0.0, 0.8333, 0.2352], ["C", 0.0, 0.3333, 0.2352], ["H", 0.1667, 0.6667, 0.2587], ["H", 0.3333, 0.0, 0.2587], ["H", 0.1667, 0.1667, 0.2587], ["H", 0.3333, 0.5, 0.2587], ["H", 0.5, 0.8333, 0.2587], ["H", 0.5, 0.3333, 0.2587], ["H", 0.6667, 0.6667, 0.2587], ["H", 0.8333, 0.0, 0.2587], ["H", 0.6667, 0.1667, 0.2587], ["H", 0.8333, 0.5, 0.2587], ["H", 0.0, 0.8333, 0.2587], ["H", 0.0, 0.3333, 0.2587], ["O", 0.8681, 0.5768, 0.7973], ["Mg", 0.5184, 0.6616, 0.659], ["O", 0.9778, 0.7432, 0.6862], ["Mg", 0.992, 0.0115, 0.825], ["O", 0.2565, 0.3384, 0.7754], ["O", 0.4622, 0.2699, 0.6846], ["O", 0.077, 0.4726, 0.8257], ["O", 0.6938, 0.0614, 0.7645], ["O", 0.7189, 0.7216, 0.6822], ["O", 0.3676, 0.0397, 0.9162], ["O", 0.2451, 0.7848, 0.6927], ["O", 0.3281, 0.7319, 0.8359], ["O", 0.9795, 0.2342, 0.7198], ["O", 0.8921, 0.0155, 0.8669], ["Si", 0.015, 0.3745, 0.7397], ["O", 0.5166, 0.3922, 0.88], ["O", 0.6569, 0.6428, 0.8021], ["Si", 0.1612, 0.5001, 0.6504], ["O", 0.6579, 0.8355, 0.6371], ["Mg", 0.5227, 0.5059, 0.8384], ["O", 0.4002, 0.9418, 0.8688], ["O", 0.9144, 0.4388, 0.7322], ["O", 0.6006, 0.8648, 0.8558], ["O", 0.2004, 0.121, 0.928], ["O", 0.7268, 0.5607, 0.8482], ["Si", 0.4693, 0.8869, 0.8431], ["Si", 0.0196, 0.1756, 0.8789], ["O", 0.9922, 0.3427, 0.775], ["O", 0.6308, 0.2499, 0.784], ["Si", 0.0547, 0.1373, 0.7128], ["O", 0.8052, 0.1421, 0.6401], ["O", 0.8398, 0.1922, 0.9657], ["Mg", 0.8294, 0.9342, 0.6646], ["O", 0.5309, 0.524, 0.9612], ["O", 0.7546, 0.7392, 0.7456], ["O", 0.4421, 0.6767, 0.6972], ["Si", 0.8367, 0.3327, 0.9524], ["O", 0.1774, 0.2017, 0.8689], ["O", 0.5328, 0.0003, 0.8157], ["Si", 0.6237, 0.3242, 0.6724], ["O", 0.4958, 0.9812, 0.9664], ["O", 0.4972, 0.5, 0.6379], ["O", 0.6676, 0.2032, 0.6838], ["O", 0.7077, 0.8185, 0.9056], ["O", 0.7289, 0.3326, 0.8715], ["O", 0.1579, 0.8158, 0.6387], ["Si", 0.9767, 0.3122, 0.8106], ["Mg", 0.6425, 0.0884, 0.7243], ["Mg", 0.8144, 0.4447, 0.7666], ["O", 0.4607, 0.3354, 0.8127], ["O", 0.0191, 0.5018, 0.6375], ["Mg", 0.342, 0.2185, 0.8924], ["O", 0.3799, 0.1948, 0.7614], ["O", 0.6205, 0.4528, 0.7621], ["O", 0.4798, 0.59, 0.7545], ["O", 0.1599, 0.3562, 0.638], ["O", 0.3494, 0.6914, 0.965], ["O", 0.9142, 0.8169, 0.8266], ["Si", 0.8096, 0.2559, 0.8869], ["O", 0.22, 0.0009, 0.6829], ["Si", 0.7233, 0.9338, 0.8821], ["O", 0.1846, 0.8891, 0.9633], ["Si", 0.5132, 0.3042, 0.782], ["Si", 0.2917, 0.8752, 0.7292], ["O", 0.1563, 0.3057, 0.9634], ["Si", 0.663, 0.1182, 0.7943], ["O", 0.9951, 0.02, 0.9649], ["O", 0.1471, 0.8628, 0.7408], ["O", 0.9621, 0.2892, 0.8719], ["O", 0.7352, 0.483, 0.6852], ["O", 0.6933, 0.332, 0.9649], ["O", 0.3103, 0.7353, 0.7381], ["Si", 0.3318, 0.8792, 0.9012], ["Mg", 0.248, 0.2775, 0.8254], ["O", 0.7798, 0.5653, 0.9064], ["Si", 0.0825, 0.1589, 0.9435], ["Mg", 0.9754, 0.6582, 0.9277], ["Si", 0.6358, 0.6139, 0.7665], ["O", 0.989, 0.9912, 0.6386], ["O", 0.9327, 0.9782, 0.7032], ["Si", 0.6932, 0.4631, 0.8788], ["O", 0.5184, 0.0076, 0.6406], ["O", 0.1949, 0.2216, 0.6911], ["Mg", 0.6414, 0.7856, 0.7146], ["O", 0.9793, 0.4872, 0.9639], ["O", 0.447, 0.839, 0.9172], ["Si", 0.3094, 0.5018, 0.7638], ["O", 0.1641, 0.519, 0.6852], ["O", 0.8314, 0.6549, 0.6374], ["O", 0.2008, 0.4774, 0.7357], ["O", 0.0385, 0.2115, 0.821], ["Si", 0.2959, 0.1701, 0.6735], ["O", 0.3308, 0.4848, 0.8375], ["O", 0.3144, 0.6413, 0.6376], ["Si", 0.487, 0.8365, 0.9511], ["Si", 0.2537, 0.5688, 0.8236], ["Si", 0.2798, 0.0412, 0.9452], ["Si", 0.8131, 0.6564, 0.8181], ["Si", 0.2211, 0.167, 0.7704], ["O", 0.6483, 0.3247, 0.6375], ["Si", 0.145, 0.8342, 0.6731], ["O", 0.6766, 0.9769, 0.6885], ["O", 0.0042, 0.1721, 0.915], ["O", 0.4419, 0.0164, 0.7266], ["Si", 0.8113, 0.6463, 0.6723], ["O", 0.715, 0.0818, 0.8922], ["O", 0.8022, 0.2168, 0.816], ["Mg", 0.9683, 0.8503, 0.7308], ["O", 0.634, 0.8359, 0.9634], ["O", 0.166, 0.7671, 0.9075], ["O", 0.8549, 0.3425, 0.9181], ["O", 0.1727, 0.0903, 0.8015], ["Mg", 0.6889, 0.6627, 0.9332], ["O", 0.3732, 0.1695, 0.9679], ["O", 0.3106, 0.1748, 0.6383], ["O", 0.1013, 0.0974, 0.7447], ["Si", 0.6619, 0.0734, 0.662], ["O", 0.8551, 0.6841, 0.9615], ["O", 0.2884, 0.5925, 0.7888], ["Si", 0.2841, 0.6469, 0.7069]]}, "structure_after_r2scan": {"lattice_angstrom": [[9.228, 5.328, 0.0], [-9.228, 5.328, 0.0], [0.0, 0.0, 45.512]], "sites_fractional": [["Si", 0.9971, 0.4968, 0.6011], ["Si", 0.1623, 0.8292, 0.6021], ["Si", 0.9949, 0.9963, 0.6039], ["Si", 0.1632, 0.3315, 0.6014], ["Si", 0.3295, 0.6617, 0.6006], ["Si", 0.3273, 0.1667, 0.6025], ["Si", 0.4976, 0.4975, 0.6028], ["Si", 0.6657, 0.8316, 0.6016], ["Si", 0.5004, 0.999, 0.6034], ["Si", 0.6598, 0.3298, 0.6016], ["Si", 0.8302, 0.6638, 0.6016], ["Si", 0.8271, 0.1611, 0.6024], ["C", 0.164, 0.6647, 0.5878], ["C", 0.3316, 0.9987, 0.5904], ["C", 0.1615, 0.1642, 0.5888], ["C", 0.3307, 0.497, 0.5875], ["C", 0.4962, 0.831, 0.5889], ["C", 0.4953, 0.3303, 0.5882], ["C", 0.6651, 0.6646, 0.588], ["C", 0.8309, 0.9987, 0.5882], ["C", 0.6634, 0.1647, 0.5885], ["C", 0.8299, 0.4962, 0.5888], ["C", 0.9979, 0.8309, 0.5887], ["C", 0.9943, 0.3285, 0.5884], ["Si", 0.1662, 0.6664, 0.5465], ["Si", 0.3334, 0.9999, 0.5476], ["Si", 0.1655, 0.1663, 0.5472], ["Si", 0.3332, 0.4993, 0.5466], ["Si", 0.4992, 0.833, 0.547], ["Si", 0.4989, 0.3329, 0.547], ["Si", 0.6665, 0.6664, 0.5469], ["Si", 0.8334, 0.9999, 0.547], ["Si", 0.666, 0.166, 0.547], ["Si", 0.8327, 0.4992, 0.5469], ["Si", 0.9995, 0.8331, 0.5472], ["Si", 0.9985, 0.3318, 0.5469], ["C", 0.1667, 0.5, 0.5331], ["C", 0.3333, 0.8333, 0.5331], ["C", 0.1667, 1.0, 0.5331], ["C", 0.3333, 0.3333, 0.5331], ["C", 0.5, 0.6667, 0.5331], ["C", 0.5, 0.1667, 0.5331], ["C", 0.6667, 0.5, 0.5331], ["C", 0.8333, 0.8333, 0.5331], ["C", 0.6667, 1.0, 0.5331], ["C", 0.8333, 0.3333, 0.5331], ["C", 0.0, 0.6667, 0.5331], ["C", 0.0, 0.1667, 0.5331], ["Si", 0.1667, 0.5, 0.4915], ["Si", 0.3333, 0.8333, 0.4915], ["Si", 0.1667, 1.0, 0.4915], ["Si", 0.3333, 0.3333, 0.4915], ["Si", 0.5, 0.6667, 0.4915], ["Si", 0.5, 0.1667, 0.4915], ["Si", 0.6667, 0.5, 0.4915], ["Si", 0.8333, 0.8333, 0.4915], ["Si", 0.6667, 1.0, 0.4915], ["Si", 0.8333, 0.3333, 0.4915], ["Si", 0.0, 0.6667, 0.4915], ["Si", 0.0, 0.1667, 0.4915], ["C", 0.1667, 0.6667, 0.4776], ["C", 0.3333, 0.0, 0.4776], ["C", 0.1667, 0.1667, 0.4776], ["C", 0.3333, 0.5, 0.4776], ["C", 0.5, 0.8333, 0.4776], ["C", 0.5, 0.3333, 0.4776], ["C", 0.6667, 0.6667, 0.4776], ["C", 0.8333, 0.0, 0.4776], ["C", 0.6667, 0.1667, 0.4776], ["C", 0.8333, 0.5, 0.4776], ["C", 0.0, 0.8333, 0.4776], ["C", 0.0, 0.3333, 0.4776], ["Si", 0.1667, 0.6667, 0.4362], ["Si", 0.3333, 0.0, 0.4362], ["Si", 0.1667, 0.1667, 0.4362], ["Si", 0.3333, 0.5, 0.4362], ["Si", 0.5, 0.8333, 0.4362], ["Si", 0.5, 0.3333, 0.4362], ["Si", 0.6667, 0.6667, 0.4362], ["Si", 0.8333, 0.0, 0.4362], ["Si", 0.6667, 0.1667, 0.4362], ["Si", 0.8333, 0.5, 0.4362], ["Si", 0.0, 0.8333, 0.4362], ["Si", 0.0, 0.3333, 0.4362], ["C", 1.0, 0.5, 0.4225], ["C", 0.1667, 0.8333, 0.4225], ["C", 0.0, 0.0, 0.4225], ["C", 0.1667, 0.3333, 0.4225], ["C", 0.3333, 0.6667, 0.4225], ["C", 0.3333, 0.1667, 0.4225], ["C", 0.5, 0.5, 0.4225], ["C", 0.6667, 0.8333, 0.4225], ["C", 0.5, 1.0, 0.4225], ["C", 0.6667, 0.3333, 0.4225], ["C", 0.8333, 0.6667, 0.4225], ["C", 0.8333, 0.1667, 0.4225], ["Si", 1.0, 0.5, 0.3808], ["Si", 0.1667, 0.8333, 0.3808], ["Si", 0.0, 0.0, 0.3808], ["Si", 0.1667, 0.3333, 0.3808], ["Si", 0.3333, 0.6667, 0.3808], ["Si", 0.3333, 0.1667, 0.3808], ["Si", 0.5, 0.5, 0.3808], ["Si", 0.6667, 0.8333, 0.3808], ["Si", 0.5, 1.0, 0.3808], ["Si", 0.6667, 0.3333, 0.3808], ["Si", 0.8333, 0.6667, 0.3808], ["Si", 0.8333, 0.1667, 0.3808], ["C", 0.1667, 0.6667, 0.367], ["C", 0.3333, 0.0, 0.367], ["C", 0.1667, 0.1667, 0.367], ["C", 0.3333, 0.5, 0.367], ["C", 0.5, 0.8333, 0.367], ["C", 0.5, 0.3333, 0.367], ["C", 0.6667, 0.6667, 0.367], ["C", 0.8333, 0.0, 0.367], ["C", 0.6667, 0.1667, 0.367], ["C", 0.8333, 0.5, 0.367], ["C", 0.0, 0.8333, 0.367], ["C", 0.0, 0.3333, 0.367], ["H", 0.1667, 0.6667, 0.3435], ["H", 0.3333, 0.0, 0.3435], ["H", 0.1667, 0.1667, 0.3435], ["H", 0.3333, 0.5, 0.3435], ["H", 0.5, 0.8333, 0.3435], ["H", 0.5, 0.3333, 0.3435], ["H", 0.6667, 0.6667, 0.3435], ["H", 0.8333, 0.0, 0.3435], ["H", 0.6667, 0.1667, 0.3435], ["H", 0.8333, 0.5, 0.3435], ["H", 0.0, 0.8333, 0.3435], ["H", 0.0, 0.3333, 0.3435], ["Si", 0.0005, 0.5019, 0.0003], ["Si", 0.1716, 0.8447, 0.9998], ["Si", 0.0001, 0.0024, 0.0008], ["Si", 0.1694, 0.3305, 0.9992], ["Si", 0.3351, 0.6676, 0.0005], ["Si", 0.3446, 0.1709, 0.0026], ["Si", 0.5091, 0.5063, 0.996], ["Si", 0.6636, 0.8337, 0.9999], ["Si", 0.5018, 0.9988, 0.0021], ["Si", 0.6706, 0.3351, 0.0002], ["Si", 0.839, 0.6712, 0.9973], ["Si", 0.8349, 0.1687, 0.0017], ["C", 0.1674, 0.6712, 0.0119], ["C", 0.3372, 0.0014, 0.0155], ["C", 0.1713, 0.1669, 0.0139], ["C", 0.3357, 0.4995, 0.0117], ["C", 0.5002, 0.8324, 0.0155], ["C", 0.5069, 0.3404, 0.0134], ["C", 0.6722, 0.6714, 0.0124], ["C", 0.8325, 0.0007, 0.0135], ["C", 0.6675, 0.1673, 0.0146], ["C", 0.8358, 0.5036, 0.0136], ["C", 0.0025, 0.8368, 0.0132], ["C", 0.0049, 0.3362, 0.0138], ["Si", 0.1663, 0.6675, 0.0548], ["Si", 0.3336, 0.9996, 0.0562], ["Si", 0.1675, 0.1667, 0.0554], ["Si", 0.3341, 0.4995, 0.0543], ["Si", 0.5002, 0.8328, 0.056], ["Si", 0.5019, 0.3356, 0.055], ["Si", 0.6676, 0.6673, 0.0543], ["Si", 0.8325, 0.9994, 0.0553], ["Si", 0.6664, 0.1667, 0.0557], ["Si", 0.8333, 0.5009, 0.055], ["Si", 0.0, 0.8335, 0.055], ["Si", 0.0012, 0.3341, 0.0553], ["C", 0.1667, 0.5, 0.069], ["C", 0.3333, 0.8333, 0.069], ["C", 0.1667, 1.0, 0.069], ["C", 0.3333, 0.3333, 0.069], ["C", 0.5, 0.6667, 0.069], ["C", 0.5, 0.1667, 0.069], ["C", 0.6667, 0.5, 0.069], ["C", 0.8333, 0.8333, 0.069], ["C", 0.6667, 1.0, 0.069], ["C", 0.8333, 0.3333, 0.069], ["C", 0.0, 0.6667, 0.069], ["C", 0.0, 0.1667, 0.069], ["Si", 0.1667, 0.5, 0.1106], ["Si", 0.3333, 0.8333, 0.1106], ["Si", 0.1667, 1.0, 0.1106], ["Si", 0.3333, 0.3333, 0.1106], ["Si", 0.5, 0.6667, 0.1106], ["Si", 0.5, 0.1667, 0.1106], ["Si", 0.6667, 0.5, 0.1106], ["Si", 0.8333, 0.8333, 0.1106], ["Si", 0.6667, 1.0, 0.1106], ["Si", 0.8333, 0.3333, 0.1106], ["Si", 0.0, 0.6667, 0.1106], ["Si", 0.0, 0.1667, 0.1106], ["C", 0.1667, 0.6667, 0.1245], ["C", 0.3333, 0.0, 0.1245], ["C", 0.1667, 0.1667, 0.1245], ["C", 0.3333, 0.5, 0.1245], ["C", 0.5, 0.8333, 0.1245], ["C", 0.5, 0.3333, 0.1245], ["C", 0.6667, 0.6667, 0.1245], ["C", 0.8333, 0.0, 0.1245], ["C", 0.6667, 0.1667, 0.1245], ["C", 0.8333, 0.5, 0.1245], ["C", 0.0, 0.8333, 0.1245], ["C", 0.0, 0.3333, 0.1245], ["Si", 0.1667, 0.6667, 0.166], ["Si", 0.3333, 0.0, 0.166], ["Si", 0.1667, 0.1667, 0.166], ["Si", 0.3333, 0.5, 0.166], ["Si", 0.5, 0.8333, 0.166], ["Si", 0.5, 0.3333, 0.166], ["Si", 0.6667, 0.6667, 0.166], ["Si", 0.8333, 0.0, 0.166], ["Si", 0.6667, 0.1667, 0.166], ["Si", 0.8333, 0.5, 0.166], ["Si", 0.0, 0.8333, 0.166], ["Si", 0.0, 0.3333, 0.166], ["C", 1.0, 0.5, 0.1797], ["C", 0.1667, 0.8333, 0.1797], ["C", 0.0, 0.0, 0.1797], ["C", 0.1667, 0.3333, 0.1797], ["C", 0.3333, 0.6667, 0.1797], ["C", 0.3333, 0.1667, 0.1797], ["C", 0.5, 0.5, 0.1797], ["C", 0.6667, 0.8333, 0.1797], ["C", 0.5, 1.0, 0.1797], ["C", 0.6667, 0.3333, 0.1797], ["C", 0.8333, 0.6667, 0.1797], ["C", 0.8333, 0.1667, 0.1797], ["Si", 1.0, 0.5, 0.2213], ["Si", 0.1667, 0.8333, 0.2213], ["Si", 0.0, 0.0, 0.2213], ["Si", 0.1667, 0.3333, 0.2213], ["Si", 0.3333, 0.6667, 0.2213], ["Si", 0.3333, 0.1667, 0.2213], ["Si", 0.5, 0.5, 0.2213], ["Si", 0.6667, 0.8333, 0.2213], ["Si", 0.5, 1.0, 0.2213], ["Si", 0.6667, 0.3333, 0.2213], ["Si", 0.8333, 0.6667, 0.2213], ["Si", 0.8333, 0.1667, 0.2213], ["C", 0.1667, 0.6667, 0.2352], ["C", 0.3333, 0.0, 0.2352], ["C", 0.1667, 0.1667, 0.2352], ["C", 0.3333, 0.5, 0.2352], ["C", 0.5, 0.8333, 0.2352], ["C", 0.5, 0.3333, 0.2352], ["C", 0.6667, 0.6667, 0.2352], ["C", 0.8333, 0.0, 0.2352], ["C", 0.6667, 0.1667, 0.2352], ["C", 0.8333, 0.5, 0.2352], ["C", 0.0, 0.8333, 0.2352], ["C", 0.0, 0.3333, 0.2352], ["H", 0.1667, 0.6667, 0.2587], ["H", 0.3333, 0.0, 0.2587], ["H", 0.1667, 0.1667, 0.2587], ["H", 0.3333, 0.5, 0.2587], ["H", 0.5, 0.8333, 0.2587], ["H", 0.5, 0.3333, 0.2587], ["H", 0.6667, 0.6667, 0.2587], ["H", 0.8333, 0.0, 0.2587], ["H", 0.6667, 0.1667, 0.2587], ["H", 0.8333, 0.5, 0.2587], ["H", 0.0, 0.8333, 0.2587], ["H", 0.0, 0.3333, 0.2587], ["O", 0.8699, 0.5505, 0.7996], ["Mg", 0.5212, 0.6645, 0.6582], ["O", 0.9818, 0.7393, 0.6857], ["Mg", 0.0003, 0.9938, 0.8254], ["O", 0.2796, 0.3285, 0.7778], ["O", 0.4646, 0.2692, 0.6844], ["O", 0.0871, 0.4558, 0.8243], ["O", 0.6993, 0.0367, 0.7645], ["O", 0.7197, 0.7139, 0.683], ["O", 0.3679, 0.0308, 0.9157], ["O", 0.2503, 0.7836, 0.6914], ["O", 0.3343, 0.7145, 0.8361], ["O", 0.9777, 0.2227, 0.7189], ["O", 0.8964, 0.001, 0.8669], ["Si", 0.0266, 0.3624, 0.7403], ["O", 0.5218, 0.3777, 0.8806], ["O", 0.6645, 0.6246, 0.8029], ["Si", 0.1599, 0.495, 0.6501], ["O", 0.6623, 0.8345, 0.637], ["Mg", 0.5292, 0.4866, 0.8394], ["O", 0.4021, 0.9281, 0.8683], ["O", 0.9367, 0.4402, 0.734], ["O", 0.6054, 0.8517, 0.8562], ["O", 0.2019, 0.1123, 0.9282], ["O", 0.7336, 0.5491, 0.8499], ["Si", 0.4731, 0.8712, 0.8434], ["Si", 0.0242, 0.1627, 0.8784], ["O", 0.996, 0.3161, 0.775], ["O", 0.6408, 0.229, 0.7834], ["Si", 0.0603, 0.1316, 0.7127], ["O", 0.8075, 0.1474, 0.6392], ["O", 0.8403, 0.1882, 0.9657], ["Mg", 0.8291, 0.9294, 0.666], ["O", 0.531, 0.5191, 0.9613], ["O", 0.7647, 0.7152, 0.7463], ["O", 0.4435, 0.6746, 0.6966], ["Si", 0.8383, 0.3281, 0.952], ["O", 0.1819, 0.186, 0.8689], ["O", 0.537, 0.9813, 0.8154], ["Si", 0.6258, 0.3207, 0.6722], ["O", 0.4942, 0.9773, 0.966], ["O", 0.4981, 0.5007, 0.6377], ["O", 0.6668, 0.199, 0.6837], ["O", 0.7112, 0.8052, 0.9058], ["O", 0.7343, 0.3196, 0.8715], ["O", 0.1593, 0.8145, 0.6382], ["Si", 0.9838, 0.2924, 0.8106], ["Mg", 0.6505, 0.0677, 0.7239], ["Mg", 0.8247, 0.4268, 0.7678], ["O", 0.4726, 0.3133, 0.8143], ["O", 0.0198, 0.4998, 0.6374], ["Mg", 0.3454, 0.205, 0.8928], ["O", 0.3894, 0.176, 0.7621], ["O", 0.627, 0.4322, 0.7632], ["O", 0.4934, 0.5766, 0.7533], ["O", 0.1592, 0.3526, 0.6376], ["O", 0.3492, 0.6885, 0.9648], ["O", 0.9255, 0.7994, 0.8265], ["Si", 0.8157, 0.2436, 0.8869], ["O", 0.2265, 0.9995, 0.6827], ["Si", 0.7281, 0.9213, 0.8824], ["O", 0.1844, 0.8821, 0.9632], ["Si", 0.5223, 0.2825, 0.7832], ["Si", 0.2912, 0.8628, 0.7301], ["O", 0.158, 0.3011, 0.963], ["Si", 0.6702, 0.0961, 0.7942], ["O", 0.9949, 0.0157, 0.9648], ["O", 0.1519, 0.8634, 0.7406], ["O", 0.9665, 0.2763, 0.871], ["O", 0.7403, 0.4789, 0.685], ["O", 0.6952, 0.3287, 0.9643], ["O", 0.2869, 0.708, 0.7371], ["Si", 0.3339, 0.8699, 0.9009], ["Mg", 0.2567, 0.2605, 0.8254], ["O", 0.784, 0.5508, 0.9076], ["Si", 0.0853, 0.1532, 0.9434], ["Mg", 0.9801, 0.6526, 0.9288], ["Si", 0.6459, 0.5935, 0.7677], ["O", 0.9872, 0.9886, 0.6388], ["O", 0.9421, 0.9707, 0.7035], ["Si", 0.6985, 0.4488, 0.88], ["O", 0.5209, 0.0073, 0.6401], ["O", 0.1966, 0.2184, 0.6902], ["Mg", 0.6232, 0.7317, 0.7182], ["O", 0.9798, 0.4842, 0.9634], ["O", 0.4507, 0.8333, 0.9171], ["Si", 0.3206, 0.4847, 0.7638], ["O", 0.1644, 0.5119, 0.6852], ["O", 0.8319, 0.6536, 0.6373], ["O", 0.2085, 0.4484, 0.7367], ["O", 0.0466, 0.1938, 0.8218], ["Si", 0.2987, 0.1684, 0.673], ["O", 0.3395, 0.4676, 0.8371], ["O", 0.3128, 0.6382, 0.6376], ["Si", 0.488, 0.8328, 0.9512], ["Si", 0.264, 0.5531, 0.8231], ["Si", 0.2822, 0.0335, 0.9452], ["Si", 0.8206, 0.6377, 0.8196], ["Si", 0.2323, 0.1544, 0.7706], ["O", 0.6487, 0.3231, 0.6373], ["Si", 0.149, 0.834, 0.6724], ["O", 0.6845, 0.9782, 0.6868], ["O", 0.0085, 0.1635, 0.9144], ["O", 0.449, 0.9923, 0.7282], ["Si", 0.8138, 0.6417, 0.6721], ["O", 0.7207, 0.0696, 0.8921], ["O", 0.809, 0.1952, 0.816], ["Mg", 0.9681, 0.8343, 0.7292], ["O", 0.635, 0.8342, 0.9635], ["O", 0.1679, 0.7591, 0.907], ["O", 0.8603, 0.3312, 0.9179], ["O", 0.1784, 0.0733, 0.8011], ["Mg", 0.6907, 0.651, 0.9337], ["O", 0.3752, 0.1638, 0.9675], ["O", 0.3128, 0.1723, 0.638], ["O", 0.1165, 0.1037, 0.7444], ["Si", 0.6657, 0.074, 0.6612], ["O", 0.8565, 0.6805, 0.9617], ["O", 0.3069, 0.5817, 0.7885], ["Si", 0.2854, 0.6486, 0.7041]]}, "definitions": "The barrier for holes is the channel's valence edge less the insulator's, and that for electrons is the insulator's conduction edge less the channel's. By our own rule, the glass's valence edge passes over one filled level for every 20 anions, which in oxides usually puts it 0.2 to 0.7 eV under the highest, and with nitrogen can put it further. Its conduction edge passes over up to as many empty levels that are spread over fewer than ten atoms.", "run_times": ["r²SCAN and HSE06 on the channel's crystal (8 atoms): 8 s on 16 vCPUs (Intel Xeon).", "melt, quench and vibrations of the glass with PET-MAD, 6 runs (119 atoms): 2,478 to 2,575 s each on 4 vCPUs (AMD EPYC).", "r²SCAN relaxation of the glass in the DFT code, 6 runs (119 atoms): 84 to 289 s each on 16 vCPUs (AMD EPYC).", "levels of the glass in the DFT code, once with HSE06 and twice with dielectric-dependent PBE0, 6 runs (119 atoms): 257 to 471 s each on 16 vCPUs (AMD EPYC, Intel Xeon).", "melt and quench of the insulator on the channel with PET-MAD, 10 runs (288 atoms): 910 to 1,775 s each on 16 vCPUs (AMD EPYC, Intel Xeon).", "r²SCAN relaxation of the stack in the DFT code, 10 runs (384 atoms): 166 to 439 s each on 16 vCPUs (AMD EPYC, Intel Xeon)."]}